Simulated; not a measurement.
{"step": "Al(N(CH3)2)2* → Al(N(CH3)2)* + N(CH3)2*", "face": "RuAl(110)", "about": "Part of a network of reactions for the thermal atomic layer deposition of RuAl on itself. The slab was cut from the crystal at rev-vdW-DF2's lattice (a = 2.993 Å), and is 6.3 Å thick, with its lowest 50% of atoms held and Al and Ru outermost. In rev-vdW-DF2 its surface energy is 42% above that of the lowest face that was tried, (100), at chemical potentials midway between those of the film's equilibria with its two neighbouring solids. In rev-vdW-DF2's tests of this slab with Cl, CO and an adatom, a finer k-mesh than the energies' moved an energy of adsorption by up to 0.007 eV (0.4%), a wider cell (where the site was the same) by 0.01 eV (0.6%), and more held layers by 0.05 eV (2.7%), where the percentages are of those energies' mean size. The clean slab has no moment in rev-vdW-DF2, but r²SCAN+rVV10 has a magnetic state that is 1 meV an atom lower, which isn't used.", "method": "Plane-wave PAW DFT in our DFT code. rev-vdW-DF2 made the structures and vibrations, from starts that learned potentials proposed, and r²SCAN+rVV10, optB88-vdW and RPBE are single points on those structures. optB88-vdW is close kin to rev-vdW-DF2, so their agreement shows little, and RPBE has no dispersion, so it binds large fragments too weakly. A star marks what is adsorbed. Each fragment is alone in its cell on a clean face, where a film that grows is crowded and rough. Energies are electronic, with no zero-point energy unless they say so. The slab is Al32Ru32, with its lowest 32 atoms held, in a cell of 1.01 nm² by 25 Å, with a dipole correction. Its k-mesh is 2×2 shifted for structures and 3×3 for energies, which are extrapolated from a Gaussian smearing of 0.2 eV. Each energy had a search for lower electronic states. rev-vdW-DF2's also tested for a magnet, and the other methods have spin only where it found one. Wavenumbers are with the slab held still, so by the reduced mass the stretch of a bond to one of its atoms is too low, by up to about half where that atom is much the lighter. Reactants and products are each at their lowest found, and apart, from runs that aren't among those timed here. Atoms count as bonded within 1.22 times the sum of their covalent radii plus 0.1 Å, and hollows of different stacking aren't told apart.", "search": "The learned potential PET-MAD began 18 scans and 40 guesses with the bonds half made, and refined the lowest, which it also tried at 24 other places. Another learned potential climbed from 32 copies of the lowest tops. DFT tried 3 of the lowest paths, and a lower one may exist. Moves between sites and conformers are taken to be faster than the step. One calculator jumped between all these structures, which is the likely cause of any warning on its trajectory's energy.", "known_errors": ["Against 15 barriers of small molecules on Ru, Rh, Ir and NiAl, derived from measurements (three are those of functionals that match molecular beams, one of them RPBE), the mean absolute error was 0.41 eV (46% of the mean size) in rev-vdW-DF2, 0.50 (55%) in r²SCAN+rVV10, 0.35 (39%) in optB88-vdW and 0.16 (18%) in RPBE. On average rev-vdW-DF2 put the 7 from the gas 0.56 eV (77%) too low, the 5 splittings on the surface 0.29 eV (31%) too low and the 3 recombinations 0.28 eV (22%) too high. In rev-vdW-DF2, 29 differences between them of over 0.2 eV (0.87 on average) were 58% off, and 86% had the right sign. So rev-vdW-DF2 missed our pass mark (0.2 eV and 25%, with differences under 50% off and 85% right in sign). RPBE met it. Trends between faces are barely tested. No measured case had a halogen, a precursor or a large ligand, or was on Mo or a silicide.", "In all 26 whole reactions that were checked against tabulated enthalpies (of metal halides, carbonyls and RuO₄), all four methods put the way from the gaseous precursor to the film too far uphill, by a mean 1.6 to 1.9 eV a molecule (47% to 57% of the mean size). Their spread doesn't show this error, and how it's shared among the steps is unknown.", "A random 162 steps were searched again on PET-MAD alone, about three times as hard and from another seed. In rev-vdW-DF2 its top was over 0.1 eV lower (about 14% of a typical barrier) in 24, and that much higher in 11. Only 10 of the lower ones were converged saddles that lead to the products, and those were at most 0.5 eV lower.", "As a test of the program alone, VASP made r²SCAN+rVV10 single points on the same structures for 1099 steps of smaller fragments without spin. Its barriers differed from our DFT code's by a mean 0.004 eV (0.6% of their mean size), and by at most 0.03."], "outcome": "The top is a saddle that was converged on DFT's forces, with a negative curvature along its mode. DFT relaxations from its two sides gave the structures before and after it. Those could stop at 0.05 eV/Å, so either may be a shelf and no true minimum.", "top_above_the_reactants_eV": {"rev-vdW-DF2": 0.56, "r²SCAN+rVV10": 0.56, "optB88-vdW": 0.54, "RPBE": 0.27, "range": "0.29 eV, 60% of their mean size (0.02 eV without RPBE)"}, "reaction_energy_eV": {"rev-vdW-DF2": 0.24, "r²SCAN+rVV10": 0.25, "optB88-vdW": 0.25, "RPBE": -0.16, "range": "0.41 eV, 182% of their mean size (0.01 eV without RPBE)", "signs": "differ, but only by RPBE's"}, "rates": {"about": "By transition-state theory, at kT/h over the highest in free energy of the top and the two sides, with no tunnelling, diffusion or count of equivalent paths. Where two fragments meet, a constant is per site, and is to be multiplied by both coverages. The adsorbate's atoms vibrate harmonically on a rigid slab, with imaginary modes and those under 50 cm⁻¹ raised to that, which understates the entropy of what is loosely bound.", "°C": [200, 300, 400], "forward": {"rev-vdW-DF2_zero_point_change_to_the_top_eV": 0.01, "rev-vdW-DF2_prefactor_over_the_top_at_300_°C_per_s": "1.6e+14", "log10_rate_constant_per_s": {"rev-vdW-DF2": [8.0, 9.1, 9.9], "r²SCAN+rVV10": [8.0, 9.1, 10.0], "optB88-vdW": [8.3, 9.4, 10.2], "RPBE": [11.1, 11.7, 12.2], "range": [3.1, 2.6, 2.3], "range_without_RPBE": [0.3, 0.3, 0.3]}}, "backward": {"rev-vdW-DF2_zero_point_change_to_the_top_eV": -0.02, "rev-vdW-DF2_prefactor_over_the_top_at_300_°C_per_s": "3.0e+12", "log10_rate_constant_per_s": {"rev-vdW-DF2": [9.2, 9.8, 10.2], "r²SCAN+rVV10": [9.3, 9.9, 10.3], "optB88-vdW": [9.6, 10.1, 10.5], "RPBE": [8.1, 8.8, 9.4], "range": [1.5, 1.3, 1.1], "range_without_RPBE": [0.4, 0.3, 0.3]}}}, "in_rev-vdW-DF2": {"apart": {"Al(N(CH3)2)2*": "Al to 1 Al and 2 Ru; N to 1 Ru", "Al(N(CH3)2)*": "Al to 2 Al and 2 Ru", "N(CH3)2*": "H to 1 Ru; N to 1 Al and 1 Ru"}, "along_the_path": {"before": {"eV_against_the_top_on_the_structures_mesh": -0.36, "parting_Al1–N6_Å": 1.93, "bonded": "Al to 2 Al and 2 Ru; N to 1 Al"}, "top": {"eV_against_the_top_on_the_structures_mesh": 0.0, "parting_Al1–N6_Å": 2.29, "bonded": "Al to 2 Al and 2 Ru; N to 1 Al"}, "after": {"eV_against_the_top_on_the_structures_mesh": -0.39, "parting_Al1–N6_Å": 3.35, "bonded": "Al to 2 Al and 2 Ru; H to 1 Ru; N to 1 Al and 1 Ru"}}, "at_the_top": {"bonds_to_the_slab_Å": {"Al1–Ru(s)": [2.5, 2.52], "Al1–Al(s)": [2.58, 3.06], "N6–Al(s)": [2.05]}, "own_bonds_Å": {"Al1–N6": 2.29, "C2–N6": 1.47, "N6–C7": 1.48, "Al1–N15": 1.8, "C11–N15": 1.45, "N15–C16": 1.45}, "bader_charge_e": 0.44, "bader_charges_e": {"Al1": 1.95, "C2": 0.28, "N6": -1.34, "C7": 0.28, "C11": 0.35, "N15": -1.39, "C16": 0.35}, "work_function_eV": {"clean": 4.91, "with_it": 4.25}, "d_band_centre_of_the_bonded_atoms_when_clean_eV": -0.83, "largest_move_of_a_slab_atom_Å": 0.1, "wavenumbers_cm-1": "123i 36 47 61 99 111 128 170 172 181 204 235 239 261 268 290 316 362 380 462 632 862 967 996 1055 1056 1073 1073 1105 1117 1161 1170 1250 1342 1378 1394 1395 1414 1416 1420 1425 1430 1444 1448 1466 2625 2841 2848 2868 2879 2879 2883 2941 2967 2968 2968 2969", "structure_Å": "Al1 0.00 0.00 1.89; C2 -2.89 1.18 2.60; H3 -2.70 0.57 3.51; H4 -3.49 0.51 1.92; H5 -3.51 2.05 2.88; N6 -1.62 1.61 1.97; C7 -0.98 2.57 2.89; H8 0.03 2.85 2.53; H9 -1.58 3.49 2.99; H10 -0.86 2.11 3.89; C11 -0.30 -1.47 4.33; H12 -1.11 -1.91 3.72; H13 0.43 -2.28 4.55; H14 -0.73 -1.15 5.30; N15 0.32 -0.36 3.63; C16 1.43 0.22 4.36; H17 1.09 0.65 5.33; H18 1.90 1.03 3.78; H19 2.21 -0.53 4.60; Al(s) -1.41 1.04 0.01; Al(s) 1.96 -1.41 0.02; Ru(s) 1.23 1.07 -0.03; Ru(s) -0.65 -1.49 0.00"}}, "run_times": ["a search for a fragment's poses with the learned potential PET-MAD (83 atoms): 596 s on 16 vCPUs (Intel Xeon).", "a search for a step's saddles with the learned potential PET-MAD (83 atoms): 854 s on 16 vCPUs (Intel Xeon).", "rev-vdW-DF2 search for a saddle and its ends in our DFT code, with the learned potential PET-MAD choosing the steps (83 atoms): 786 s on 16 vCPUs (AMD EPYC).", "rev-vdW-DF2 relaxation of a slab in our DFT code (64 atoms): 22 s on 16 vCPUs (AMD EPYC).", "rev-vdW-DF2 single point on a slab in our DFT code, with a search for lower electronic states, 3 runs (64 to 83 atoms): 15 to 615 s each on 16 vCPUs (AMD EPYC, Intel Xeon).", "r²SCAN+rVV10 single point on a slab in our DFT code, with a search for lower electronic states, 2 runs (64 to 83 atoms): 146 to 202 s each on 16 vCPUs (Intel Xeon).", "optB88-vdW single point on a slab in our DFT code, with a search for lower electronic states, 2 runs (64 to 83 atoms): 29 to 140 s each on 16 vCPUs (AMD EPYC, Intel Xeon).", "RPBE single point on a slab in our DFT code, with a search for lower electronic states, 2 runs (64 to 83 atoms): 24 to 59 s each on 16 vCPUs (AMD EPYC, Intel Xeon).", "searches for saddles and their ends with a learned potential, and not DFT (83 atoms): 28 s on one shared H100.", "rev-vdW-DF2 force constants of an adsorbate by finite differences in our DFT code, 4 runs (83 atoms): 358 to 869 s each on 16 vCPUs (AMD EPYC, Intel Xeon)."]}